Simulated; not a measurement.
{"formula": "CdC2O2N2H6I2", "space_group": "P-1", "property": "dielectric response", "method": {"name": "r²SCAN perturbation theory for the field, and r²SCAN+rVV10 finite displacements for the vibrations, at 0 K", "program": "dft"}, "notes": ["Harmonic stretches of bonds to H lie several per cent above the real ones.", "Any group that turns in the real crystal, and would add to the static permittivity, is held here in one orientation.", "The indices and the reflectance, at normal incidence, hold well below the gap and above the vibrations, and the polarisability is by Clausius and Mossotti's relation. A single permittivity is a mean over directions, and the single index and the reflectance follow from the mean electronic permittivity. The principal indices are listed lowest first, and the birefringence is their spread.", "Tensors have x along a and y in the plane of a and b, and a Born tensor is that of the atom at its site's listed position, with a row for each direction of the field. An element's sites are numbered in the structure's order.", "The listed frequencies are harmonic, at Γ and transverse, with each degenerate set given once. Stability away from Γ wasn't calculated.", "The values leave out spin–orbit coupling.", "The remaining notes are on the crystal's structure and ground state.", "The gap in r²SCAN+rVV10 is typically 20 to 30% too narrow, by our tests."], "values": {"static_permittivity": 6.13, "electronic_permittivity": 3.16, "ionic_permittivity": 2.97, "refractive_index": 1.78, "principal_refractive_indices": [1.731, 1.746, 1.855], "birefringence": 0.124, "reflectance_below_the_gap": 0.078, "electronic_polarisability_Å3_per_formula_unit": 22.5, "static_permittivity_tensor": [[7.84, 0.36, 0.19], [0.36, 5.24, 0.75], [0.19, 0.75, 5.31]], "electronic_permittivity_tensor": [[3.32, -0.17, -0.05], [-0.17, 3.13, 0.06], [-0.05, 0.06, 3.02]], "born_charges_e": [{"site": "Cd", "mean": 2.46, "tensor": [[2.97, -0.13, 0.11], [-0.01, 2.32, -0.06], [0, 0.12, 2.08]]}, {"site": "C", "mean": 1.33, "tensor": [[0.72, -0.7, 0.15], [-0.96, 2.04, -0.78], [0.39, -0.88, 1.25]]}, {"site": "O", "mean": -1.49, "tensor": [[-1.13, 0.58, 0.11], [0.87, -2.06, 0.27], [-0.2, 0.74, -1.3]]}, {"site": "N", "mean": -1.13, "tensor": [[-0.69, 0.18, -0.13], [0.11, -1.12, 0.71], [-0.01, 0.25, -1.57]]}, {"site": "H1", "mean": 0.56, "tensor": [[0.51, -0.05, -0.27], [-0.05, 0.29, 0.21], [-0.29, 0.19, 0.87]]}, {"site": "H2", "mean": 0.09, "tensor": [[0.08, 0.09, 0.02], [0.08, 0.12, -0.19], [0.03, -0.09, 0.08]]}, {"site": "H3", "mean": 0.47, "tensor": [[0.42, -0.11, -0.04], [-0.12, 0.51, 0.16], [0, 0.06, 0.47]]}, {"site": "I", "mean": -1.06, "tensor": [[-1.4, 0.08, 0.1], [0.07, -0.93, -0.34], [0.09, -0.32, -0.84]]}], "infrared_active_frequencies_cm-1": [60, 83, 94, 101, 108, 132, 166, 192, 240, 610, 651, 834, 1074, 1099, 1366, 1393, 1599, 1701, 3039, 3332, 3572], "permittivity_that_each_adds": [0.1, 0.34, 1.02, 0.36, 0.18, 0.28, 0.03, 0.06, 0.37, 0.09, 0.01, 0.01, 0.0, 0.01, 0.01, 0.02, 0.01, 0.05, 0.0, 0.01, 0.01], "other_optical_frequencies_cm-1": [50, 54, 88, 98, 123, 141, 181, 198, 234, 621, 631, 821, 1067, 1108, 1379, 1399, 1588, 1680, 3039, 3302, 3577], "highest_polar_longitudinal_frequency_cm-1": 3583}, "structure": {"cell": {"a": 4.169, "b": 7.424, "c": 8.236, "alpha": 115.99, "beta": 95.72, "gamma": 95.55}, "sites": [["Cd", "1a", 0, 0, 0], ["C", "2i", 0.1669, 0.8, 0.2707], ["O", "2i", 0.0273, 0.9349, 0.2556], ["N", "2i", 0.2216, 0.7854, 0.4244], ["H", "2i", 0.1427, 0.8819, 0.5408], ["H", "2i", 0.2556, 0.6856, 0.1536], ["H", "2i", 0.3272, 0.6688, 0.4252], ["I", "2i", 0.4227, 0.6902, 0.816]], "relaxed_in": "r²SCAN+rVV10", "starting_structure": "a calculated one from the Materials Project"}, "ground_state": {"method": "r²SCAN+rVV10", "program": "dft", "energy_above_hull_meV_per_atom": 87, "magnetic_order": "none"}, "notes_on_the_results": {"notes": ["Of the 2.97 that the ions add to the mean permittivity, 1.02 comes from the vibration at 94 cm⁻¹ (kinetic energy 46% Cd, 20% O, 12% I and 11% N), 0.37 from that at 240 cm⁻¹ (45% O, 29% N and 19% H) and 0.36 from that at 101 cm⁻¹ (35% I, 20% N, 18% O and 13% C). The lowest vibration that adds 0.1 or more is at 60 cm⁻¹ (42% N, 22% C, 16% Cd and 12% H), and adds 0.10. The polar vibrations' mean frequency, weighted by what each adds and taken over inverse squares, is 105 cm⁻¹.", "The lowest optical vibration's kinetic energy is 95% I, and the highest one's 92% H.", "The structure's symmetry forbids piezoelectricity."], "on_the_method": {"known_error": "In our tests against measurements, in r²SCAN, electronic permittivities of main-group and closed-shell compounds were typically 4% too high (65 crystals), and static ones under 20 were 4% off (85, mostly measured at room temperature), but no tested crystal was molecular or hydrogen-bonded."}}, "run_times": {"this_property": ["r²SCAN+rVV10 finite-difference Γ-point phonons with their ground state (15 atoms, 48 k-points): 4.3 min on 16 vCPUs (Intel Xeon).", "r²SCAN DFPT permittivity and Born charges with their ground state (15 atoms, 48 k-points, 108-point k-mesh for the density and further k-points of its own for the field's response): 70 s on 4 vCPUs (Intel Xeon 6975P-C).", "Together these used 74 vCPU-minutes."]}}